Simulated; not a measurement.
{"material": "amorphous Zn₇₈Ga₁₂W₁₀ oxide", "nominal_atomic_percent": {"Ga": 5.31, "O": 55.75, "W": 4.42, "Zn": 34.51}, "how_its_cells_were_made": "The learned potential PET-MAD-S 1.6 cooled 6 melts of about 99 atoms (starting temperature 2400 to 2600 K) at 53 to 56 K/ps, with its pressure corrected to DFT's, to 45% of their starting temperature, and then to 300 K in a few ps. VASP, in r²SCAN+rVV10 without spin, then relaxed each glass's atoms and volume at 0 K. Springs kept the hot anions from pairing. So fast a quench leaves more disorder than a real glass has, and the composition may really crystallise or unmix.", "cell": "Number 4 of 6. One cell's values scatter about the glass's.", "atoms_in_the_cell": {"Ga": 6, "O": 55, "W": 4, "Zn": 34}, "structure": {"method": "A learned potential's quench, last relaxed in r²SCAN+rVV10 by our DFT code.", "cubic_cell_side_angstrom": 10.588, "positions_angstrom": {"Ga": [[1.54, 8.91, 1.08], [6.63, 10.54, 0.08], [4.82, 0.52, 8.3], [3.78, 0.28, 1.58], [5.69, 5.15, 3.33], [1.99, 3.43, 4.21]], "O": [[3.32, 4.04, 7.57], [4.58, 5.01, 4.78], [3.61, 10.1, 3.27], [6.51, 0.86, 3.92], [3.37, 4.14, 0.14], [2.41, 7.37, 3.77], [0.21, 7.78, 5.61], [3.06, 2.4, 5.27], [0.45, 2.49, 3.75], [7.7, 9.24, 0.95], [9.08, 7.35, 9.41], [3.82, 6.69, 9.46], [6.13, 7.49, 10.27], [2.54, 9.9, 5.79], [10.11, 5.72, 3.65], [0.59, 8.21, 10.27], [8.51, 8.68, 4.43], [6.28, 4.36, 10.2], [10.42, 2.51, 6.96], [5.01, 9.84, 0.62], [6.42, 3.22, 6.64], [5.05, 0.73, 6.48], [2.1, 1.6, 8.44], [5.82, 8.65, 5.86], [8.3, 2.94, 4.35], [0.71, 9.58, 2.55], [6.76, 1.51, 1.08], [8.02, 6.52, 1.67], [9.5, 4.89, 9.86], [6.48, 5.92, 7.55], [0.62, 2.14, 0.93], [8.65, 3.36, 1.63], [0.02, 9.83, 7.52], [1.03, 5.98, 8.48], [3.65, 9.67, 8.37], [7.04, 5.87, 4.45], [8.28, 0.36, 6.4], [1.54, 4.69, 5.56], [8.88, 0.97, 2.6], [10.47, 10.56, 4.96], [6.2, 3.5, 2.67], [9.09, 5.25, 6.72], [0.85, 5.93, 0.87], [9.81, 0.44, 9.83], [3.72, 6.94, 6.55], [3.82, 2.05, 1.75], [3.04, 7.84, 1.16], [5.01, 2.02, 9.31], [2.3, 4.48, 2.78], [8.4, 2.56, 8.99], [5.24, 6.22, 1.89], [2.38, 10.4, 0.39], [6.53, 10.4, 8.85], [8.49, 8.43, 7.11], [5.95, 8.4, 2.89]], "W": [[0.06, 6.36, 9.91], [9.71, 9.17, 5.86], [7.44, 2.0, 2.79], [6.73, 7.74, 1.32]], "Zn": [[6.91, 9.52, 7.21], [7.91, 4.74, 0.51], [1.17, 0.98, 10.03], [9.44, 3.88, 8.02], [3.53, 5.96, 0.7], [9.34, 2.21, 0.14], [9.75, 9.2, 9.27], [2.92, 6.04, 5.06], [5.54, 5.88, 9.2], [6.77, 1.47, 5.92], [9.81, 3.89, 3.09], [2.95, 5.9, 7.97], [1.73, 2.98, 6.94], [6.55, 3.1, 8.66], [8.19, 6.65, 7.83], [5.13, 3.15, 0.78], [10.57, 5.77, 5.62], [3.34, 3.02, 9.19], [9.82, 1.83, 5.23], [6.69, 9.48, 4.32], [7.6, 4.44, 5.69], [3.99, 8.13, 2.86], [1.74, 9.24, 4.17], [3.77, 0.62, 4.91], [8.55, 6.85, 3.72], [0.27, 0.88, 2.47], [4.54, 3.54, 6.12], [2.2, 3.16, 1.34], [5.65, 6.62, 5.95], [3.93, 8.59, 10.0], [9.33, 1.06, 7.98], [1.26, 6.15, 2.77], [1.88, 10.47, 7.51], [3.96, 8.82, 6.56]]}}, "density": {"method": "The volume that VASP's r²SCAN+rVV10 gave after the learned potential's quench.", "known_error": "It was 4% from the measured density (root mean square) in 45 oxide glasses and dense films.", "g_per_cm3": 5.95}, "thermal_conductivity": {"method": "Calculated by the harmonic theory of Allen and Feldman, in r²SCAN+rVV10 without spin, by our plane-wave PAW DFT code. That relaxed the cell's atoms again at its volume, to 0.003 eV/Å, and found its force constants by perturbation theory, at 500 eV and Γ. They were interpolated to 4×4×4 wavevectors, with the long-ranged forces of the Born charges. A mode's diffusivity sums its couplings to the others by the heat flux, and we gave that sum's delta function a Gaussian's standard deviation of 0.95 meV, which is four spacings of the lower half of the modes. The modes have Bose–Einstein statistics, and the structure is frozen at every temperature. Anharmonicity, the long free paths of sound waves, any electrons' heat and a film's interfaces are left out.", "known_error": "It usually reads low, and it failed its check on films. For about 55 bulk oxide glasses at room temperature, it gave a median 0.8 of the measured value, and 0.65 to 1.1 for eight in ten. About a quarter of those were measured as diffusivities, which we multiplied by our own heat capacities. For 19 oxide and nitride films the median was 0.8 too, but that range was 0.5 to 1.6, and it predicted the changes between one laboratory's films no better than assuming none. In–Zn and In–Ga–Zn oxides read 0.45 to 0.75, and no oxide of Hf or Zr could be checked. Other temperatures are nearly unchecked, and the cold values can be much lower still, as Si₃N₄'s was at 100 K.", "at_300_k_w_per_m_k": 0.72, "along_x_y_and_z_at_300_k_w_per_m_k": [0.657, 0.761, 0.741], "by_temperature_w_per_m_k": {"100 K": 0.442, "150 K": 0.558, "200 K": 0.633, "250 K": 0.684, "300 K": 0.72, "400 K": 0.763, "500 K": 0.786, "600 K": 0.8}}, "dielectric_response": {"method": "Perturbation theory in r²SCAN+rVV10 by our DFT code, on a shifted 2×2×2 mesh, with the ions' part from the harmonic modes at Γ. One soft mode can dominate that part in a cell.", "known_error": "These weren't themselves checked against measurements. In 356 oxide cells both constants were a median 2% above those of a method in VASP, whose static constant erred by about 25% against measured oxides. That one was 1.6 to 1.8 times too high for five of nine films with much La or Zr, and only 0.4 to 0.6 of the four highest measured constants, those of Nb₂O₅, SrTa₂O₆, LaLuO₃ and a bismuth borate.", "electronic_dielectric_constant": 4.16, "static_dielectric_constant": 14.2, "mean_born_charges_e": {"Ga": 2.88, "O": -2.07, "W": 5.74, "Zn": 2.17}}, "run_times": ["r²SCAN+rVV10 relaxation, perturbation theory with a field and Allen–Feldman sums in our DFT code (99 atoms): 557 s on 16 vCPUs (AMD EPYC)."]}